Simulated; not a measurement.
{"formula": "NaCuZn2Cl6", "space_group": "C2/c", "property": "Bader charges", "method": {"name": "r²SCAN+rVV10, with Bader's analysis of the density", "program": "our DFT code", "known_error": "In our tests on over 100 crystals, our DFT code's and VASP's mean charges of an element differed by 0.01 e in the median, and by about 0.3 e at most, in perchlorates, where our DFT code's match a calculation with all the electrons."}, "notes": ["Sites are numbered by element in the order of the structure's list, and are given only where an element's atoms differ by 0.05 e or more.", "A Bader charge is not an oxidation state: in a salt it's usually smaller, and in an alloy it also counts how the atoms share the space.", "Our own script averages the atoms' charges, and gives any maximum of the density on a bond between two like atoms of a non-metal or metalloid to those atoms.", "The remaining notes are on the crystal's structure and ground state.", "r²SCAN binds monovalent Cu in halides too weakly against divalent Cu and the metal, by 0.3 to 0.5 eV for each Cu atom in our tests against measurement. So it makes the real CuCl, CuBr and CuI unstable, and halides with less Cu too stable.", "r²SCAN+rVV10 puts Cu's and Ag's filled d levels too high, so such a compound's gap is typically 1 to 2 eV too narrow, and can close."], "structure": {"cell": {"a": 12.627, "b": 11.615, "c": 6.708, "beta": 109.09}, "sites": [["Na", "4e", 0, 0.1119, 0.25], ["Cu", "4e", 0, 0.7782, 0.25], ["Zn", "8f", 0.1886, 0.4218, 0.2252], ["Cl", "8f", 0.1225, 0.2517, 0.0711], ["Cl", "8f", 0.1222, 0.0745, 0.6562], ["Cl", "8f", 0.1268, 0.4231, 0.5127]], "relaxed_in": "r²SCAN+rVV10", "starting_structure": "a calculated one from the Alexandria database"}, "values": {"mean_charges_e": {"Na": 0.88, "Cu": 0.66, "Zn": 1.18, "Cl": -0.65}, "charges_of_unlike_sites_e": {"Cl1": -0.65, "Cl2": -0.69, "Cl3": -0.62}, "mean_basin_volumes_Å3": {"Na": 9.2, "Cu": 15.4, "Zn": 12.5, "Cl": 30.4}}, "ground_state": {"method": "r²SCAN+rVV10", "program": "our DFT code", "energy_above_hull_meV_per_atom": 38, "magnetic_order": "none"}, "run_times": {"this_property": ["Our DFT code, r²SCAN+rVV10 single point with Bader charges (20 atoms, 90 k-points): 13 s on 16 vCPUs (AMD EPYC)."]}}